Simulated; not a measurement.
{"series": "Core levels after adsorption of the hydrides of Si, P, S and Cl on bare CoSi₂(111), ending in a Si–Co–Si trilayer", "what_changes": "the element", "about": "These values are gathered from the members' own records, and the series may have further members that aren't given here. A pair of members is compared in the methods that have both. The methods disagree on it if two put it in opposite orders, each by more than any stated margin, and it's otherwise too close to tell if one is within that margin. Signs are counted likewise. A percentage is null where the mean size is within the margin. Agreement between methods doesn't show that they're right.", "quantities": [{"quantity": "shift of the named atom's line from the free molecule's, in eV", "methods_and_checks": ["Plane-wave PAW DFT in VASP 6.6.1, as the difference of total energies with and without a core hole, corrected on a surface for the hole's periodic images. Each functional takes the same structure, which r²SCAN+rVV10 in our DFT code relaxed, mostly from a learned potential's proposal. Each element's binding energies are tied to one measured line, so the functionals' agreement on their size shows little, and it's their changes between members that test them. The runs have a frozen core, and on our test molecules r²SCAN's 2p shifts of Al, Si, P and S were on average 6 to 7% larger than all-electron PySCF's, by up to 0.6 eV, and some metals' were off by as large a share or more. A small shift whose initial- and final-state parts nearly cancel can be off by a larger one. A member with unlike atoms of an element gives the sort that its note names. Unless the quantity names an element, that atom can be of another element from one member to the next, as the one that binds comes first. Outside metals each face has its own zero, its vacuum level, so a change of binding energy between faces includes that of their potentials, and spectra wouldn't show it as it stands. Members can differ in their site and coverage, and their own records have the known errors."], "members": [{"member": "PH3", "note": "2p3/2 of P in PH3, bonded to 3 H, and to Co of the surface; counted from free PH3's P bonded to 3 H; its sort is unchecked against measurements", "r²SCAN": -1.01, "RPBE": -1.23, "PBEsol": -1.12}, {"member": "H2S", "note": "2p3/2 of S in H2S, bonded to 2 H, and to Co of the surface; counted from free H2S's S bonded to 2 H; its sort is unchecked against measurements", "r²SCAN": -1.04, "RPBE": -1.29, "PBEsol": -1.15}], "agreement": {"margin": 0.1, "all methods": {"on_each_member's_sign": {"agree": 2, "disagree": 0}, "on_each_pair's_order": {"agree": 0, "disagree": 0, "too_close_to_tell": 1}}, "RPBE against r²SCAN": {"on_each_member's_sign": {"agree": 2, "disagree": 0}, "on_each_pair's_order": {"agree": 0, "disagree": 0, "too_close_to_tell": 1}, "mean_difference": -0.235, "mean_absolute_difference_as_percent_of_the_mean_size": 22.9, "mean_absolute_difference_in_changes_between_members_as_percent_of_their_mean_size": null}, "PBEsol against r²SCAN": {"on_each_member's_sign": {"agree": 2, "disagree": 0}, "on_each_pair's_order": {"agree": 0, "disagree": 0, "too_close_to_tell": 1}, "mean_difference": -0.11, "mean_absolute_difference_as_percent_of_the_mean_size": 10.7, "mean_absolute_difference_in_changes_between_members_as_percent_of_their_mean_size": null}}}, {"quantity": "shift from the substrate's own line, of a surface atom that the species has changed, in eV", "methods_and_checks": ["Plane-wave PAW DFT in VASP 6.6.1, as the difference of total energies with and without a core hole, corrected on a surface for the hole's periodic images. Each functional takes the same structure, which r²SCAN+rVV10 in our DFT code relaxed, mostly from a learned potential's proposal. Each element's binding energies are tied to one measured line, so the functionals' agreement on their size shows little, and it's their changes between members that test them. The runs have a frozen core, and on our test molecules r²SCAN's 2p shifts of Al, Si, P and S were on average 6 to 7% larger than all-electron PySCF's, by up to 0.6 eV, and some metals' were off by as large a share or more. A small shift whose initial- and final-state parts nearly cancel can be off by a larger one. A member with unlike atoms of an element gives the sort that its note names. Unless the quantity names an element, that atom can be of another element from one member to the next, as the one that binds comes first. Outside metals each face has its own zero, its vacuum level, so a change of binding energy between faces includes that of their potentials, and spectra wouldn't show it as it stands. Members can differ in their site and coverage, and their own records have the known errors."], "members": [{"member": "PH3", "note": "2p3/2 of surface Co bonded to 7 Si, and to P of the species; its sort is unchecked against measurements", "r²SCAN": 0.06, "RPBE": 0.05, "PBEsol": 0.05}, {"member": "H2S", "note": "2p3/2 of surface Co bonded to 7 Si, and to S of the species; its sort is unchecked against measurements", "r²SCAN": -0.15, "RPBE": -0.16, "PBEsol": -0.14}], "agreement": {"margin": 0.1, "all methods": {"on_each_member's_sign": {"agree": 1, "disagree": 0, "too_close_to_tell": 1}, "on_each_pair's_order": {"agree": 1, "disagree": 0}}, "RPBE against r²SCAN": {"on_each_member's_sign": {"agree": 1, "disagree": 0, "too_close_to_tell": 1}, "on_each_pair's_order": {"agree": 1, "disagree": 0}, "mean_difference": -0.01, "mean_absolute_difference_as_percent_of_the_mean_size": 9.5, "mean_absolute_difference_in_changes_between_members_as_percent_of_their_mean_size": 0.0}, "PBEsol against r²SCAN": {"on_each_member's_sign": {"agree": 1, "disagree": 0, "too_close_to_tell": 1}, "on_each_pair's_order": {"agree": 1, "disagree": 0}, "mean_difference": 0.0, "mean_absolute_difference_as_percent_of_the_mean_size": 9.5, "mean_absolute_difference_in_changes_between_members_as_percent_of_their_mean_size": 9.5}}}]}